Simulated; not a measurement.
{"formula": "CuInSnSe4", "space_group": "I-4", "property": "lattice thermal conductivity", "of": {"temperature_K": 600}, "method": {"name": "the phonons' Boltzmann equation with three-phonon, four-phonon and isotope scattering, and wave-like tunnelling between branches, on forces from r²SCAN+rVV10", "program": "The DFT code, phono3py 4.13 and FourPhonon 1.3, with our own scripts for the force constants", "known_error": "In our test of r²SCAN near 300 K on 44 crystals that are bonded in three dimensions, it lay typically 13% above single crystals' measured values and 50% above polycrystals', and one in ten was off by a factor of 2."}, "notes": ["The crystal is taken as perfectly ordered, and any mixing of its elements on one kind of site, as in a solid solution, would usually lower the conductivity, and greatly if their masses differ widely.", "The conductivity is a mean over directions, for the perfect lattice as it is at 0 K, whether or not that survives to this temperature.", "The force constants were fitted to the forces in 206 randomly displaced supercells, with Born charges found by perturbation theory with r²SCAN.", "The strongest bonds set the cubic forces' share, which says little of a loosely held atom.", "The carriers' medians are weighted by the heat that each mode carries, and that of the free path needn't be the product of the other two. These medians follow whichever modes still carry the heat, so more scattering can raise them.", "Branches are counted from the lowest at each wavevector.", "The phonons' mesh has 1,694 wavevectors, and a listed mode's share of the heat is that of all its equivalent wavevectors together. The modes nearest Γ also stand for the longer waves that the mesh misses, so their shares, and those of the lowest frequencies, depend on the mesh. The four-phonon rates are sampled at random, so the lifetime and share of a mode that is scattered mostly that way can be far off.", "Tunnelling between branches is in the conductivity, and is left out of the shares of the heat and of the medians.", "Wavevectors q are in the reciprocal axes of the conventional cell.", "The values leave out spin–orbit coupling.", "The remaining notes are on the crystal's structure and ground state.", "r²SCAN+rVV10 puts Cu's and Ag's filled d levels too high, so such a compound's gap is typically 0.6 to 1.1 eV too narrow, and can close."], "structure": {"cell": {"a": 5.715, "c": 11.284}, "sites": [["Cu", "2a", 0, 0, 0], ["In", "2b", 0, 0, 0.5], ["Sn", "2c", 0, 0.5, 0.25], ["Se", "8g", 0.2154, 0.2548, 0.8693]], "relaxed_in": "r²SCAN+rVV10", "starting_structure": "a calculated one from the Materials Project"}, "values": {"conductivity_W_per_m_K": 1.8, "conductivity_by_axis_W_per_m_K": {"a": 1.6, "b": 1.6, "c": 2.2}, "isotopically_pure_conductivity_W_per_m_K": 1.8, "conductivity_in_100_nm_grains_W_per_m_K": 1.2, "conductivity_by_axis_within_one_100_nm_grain_W_per_m_K": {"a": 1.1, "b": 1.1, "c": 1.5}, "frequency_below_which_heat_is_carried_in_100_nm_grains_cm-1": {"50%": 36, "90%": 61}, "percent_of_heat_by_the_lowest_three_branches_in_100_nm_grains": 86, "lattice_thermal_diffusivity_mm2_per_s": 1.1, "isochoric_heat_capacity_MJ_per_m3_K": 1.56, "heat_carriers": {"median_free_path_nm": 30, "median_speed_km_per_s": 1.8, "median_lifetime_ps": 16, "percent_of_heat_capacity_that_carries_half_the_heat": 0.93}, "frequency_below_which_heat_is_carried_cm-1": {"50%": 31, "90%": 55}, "percent_of_heat_by_frequency_cm-1": {"0 to 10": 5, "10 to 20": 21, "20 to 30": 21, "30 to 40": 25, "40 to 50": 14, "50 to 60": 6, "60 to 70": 3, "over 70": 4}, "percent_of_heat_by_branch": {"1": 34, "2": 30, "3": 27, "4": 3, "5": 2, "6": 1, "7 to 21": 4}, "modes_that_carry_the_most_heat": [{"branch": 3, "at": "q = (1/11, 0, 1/7)", "equivalent_wavevectors": 8, "frequency_cm-1": 23, "speed_km_per_s": 3.3, "lifetime_ps": 28, "percent_of_heat": 3.1}, {"branch": 3, "at": "q = (1/11, 0, 0)", "equivalent_wavevectors": 4, "frequency_cm-1": 16, "speed_km_per_s": 3.0, "lifetime_ps": 48, "percent_of_heat": 2.7}, {"branch": 1, "at": "q = (1/11, 0, 1/7)", "equivalent_wavevectors": 8, "frequency_cm-1": 10, "speed_km_per_s": 1.5, "lifetime_ps": 120, "percent_of_heat": 2.6}, {"branch": 1, "at": "q = (1/11, 0, 0)", "equivalent_wavevectors": 4, "frequency_cm-1": 11, "speed_km_per_s": 2.0, "lifetime_ps": 99, "percent_of_heat": 2.5}, {"branch": 2, "at": "q = (1/11, 0, 0)", "equivalent_wavevectors": 4, "frequency_cm-1": 11, "speed_km_per_s": 2.1, "lifetime_ps": 77, "percent_of_heat": 2.3}, {"branch": 3, "at": "q = (0, 0, 1/7)", "equivalent_wavevectors": 2, "frequency_cm-1": 13, "speed_km_per_s": 3.2, "lifetime_ps": 91, "percent_of_heat": 2.1}, {"branch": 2, "at": "q = (1/11, 0, 1/7)", "equivalent_wavevectors": 8, "frequency_cm-1": 15, "speed_km_per_s": 2.2, "lifetime_ps": 42, "percent_of_heat": 2.1}, {"branch": 2, "at": "q = (1/11, 1/11, 1/7)", "equivalent_wavevectors": 8, "frequency_cm-1": 15, "speed_km_per_s": 1.8, "lifetime_ps": 51, "percent_of_heat": 1.6}], "heat_capacity_weighted_anharmonic_linewidth_percent_of_frequency": 3.8, "that_linewidth_without_four_phonon_scattering_percent": 1.6, "cubic_forces_at_classical_thermal_displacements_percent_of_harmonic": 29, "four_phonon_percent_of_heat_carrying_phonons_scattering": 23, "tunnelling_percent_of_conductivity": 6}, "ground_state": {"method": "r²SCAN+rVV10", "program": "dft", "energy_above_hull_meV_per_atom": 14, "magnetic_order": "none"}, "notes_on_the_results": {"notes": ["The conductivity would be 34% higher without four-phonon scattering, and 1% lower in the relaxation-time approximation.", "Our own correction for the longest sound waves, which phono3py's mesh samples poorly, gives 10% of the conductivity.", "The grains' walls are taken to scatter every phonon. The conductivity in grains includes 0.10 W/(m K) of tunnelling, which was calculated again with the walls' scattering added to the modes' widths. The values by axis within one grain include tunnelling.", "Tunnelling isn't calculated again for the mean values without four-phonon scattering and with one isotope of each element, but is held at 0.10 W/(m K).", "By the fitted force constants, the lowest optical mode at Γ is 63 cm⁻¹, moving the atoms mostly perpendicular to c, with 53% of its kinetic energy on Se, 26% on Cu and 11% on In; and the lowest mode of the waves that double the cell, at q = (1/2, 1/2, 0), is 34 cm⁻¹, with 45% of its kinetic energy on Se, 26% on Sn and 20% on In. Under 40 cm⁻¹ the fit can be off by tens of cm⁻¹, and can hide a weak instability. A mode can be low because its atoms are heavy, so these shares needn't show which atom is held most loosely.", "A separate calculation of its harmonic spectrum, by frozen waves, found no imaginary mode at its own wavevectors."]}, "run_times": {"this_property": ["Drawing of randomly displaced supercells: 2 s on 4 vCPUs (AMD EPYC).", "r²SCAN+rVV10 single point, 154 runs: from 7 s (21 atoms, 18 k-points) to 20 s (35 atoms, 16 k-points) on 16 vCPUs (AMD EPYC), summing to 31 min.", "r²SCAN+rVV10 single point, 56 runs: from 16 s (21 atoms, 9 k-points) to 32 s (21 atoms, 12 k-points) on 4 vCPUs (AMD EPYC), summing to 21 min.", "r²SCAN DFPT permittivity and Born charges with their ground state (7 atoms, 200 k-points, further k-points of its own for the field's response): 84 s on 4 vCPUs (AMD EPYC 9R45).", "phono3py and FourPhonon, phonon Boltzmann transport with three-phonon scattering and randomly sampled four-phonon processes, after a fit of force constants to given forces (7 atoms, 1,694 three-phonon q-points): 4.0 min on 16 vCPUs (Intel Xeon).", "Together these used 11 vCPU-hours."]}}